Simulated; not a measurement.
{"formula": "Ag2NCl3", "space_group": "C2/m", "property": "band gap", "method": {"name": "HSE06, without phonons or spin–orbit coupling, but for the values that name the coupling", "program": "dft", "known_error": "In our tests on 80 compounds of Cu or Ag, HSE06 missed the measured gap by 0.35 eV on average, and was usually too narrow."}, "notes": ["HSE06's band edges were sought on its k-mesh, at points where the ground state's bands lie at or near their edges, and where its own levels pointed to a narrower gap. So a place that symmetry doesn't fix is usually taken from those bands, and is only rough.", "The change that spin–orbit coupling makes to the gap is from HSE06 made self-consistent with it.", "Coordinates of k are in the reciprocal axes of the conventional cell."], "caution": "The crystal's structure or ground state is in some doubt; see the notes after the results.", "structure": {"cell": {"a": 12.175, "b": 5.692, "c": 7.9, "beta": 96.79}, "sites": [["Ag", "4i", 0.1374, 0, 0.4231], ["Ag", "4i", 0.2604, 0, 0.8458], ["N", "4i", 0.4552, 0, 0.0019], ["Cl", "4i", 0.0599, 0, 0.7096], ["Cl", "4i", 0.1901, 0, 0.1266], ["Cl", "4i", 0.3375, 0, 0.5667]], "relaxed_in": "r²SCAN+rVV10", "starting_structure": "a calculated one from the Alexandria database"}, "values": {"band_gap_eV": 0.44, "gap_type": "indirect", "valence_top_at": "near k = (0.02, 0.46, 0.49)", "conduction_bottom_at": "zone-boundary point k = (0, 0, 0.5)", "least_direct_gap_eV": 0.57, "least_direct_gap_at": "near k = (0.02, 0.46, 0.49)", "band_gap_with_spin_orbit_eV": 0.44, "least_direct_gap_with_spin_orbit_eV": 0.56}, "ground_state": {"method": "r²SCAN+rVV10", "program": "dft", "energy_above_hull_meV_per_atom": 36, "band_gap_eV": 0.19, "magnetic_order": "none"}, "notes_on_the_results": {"notes": ["The remaining notes are on the crystal's structure and ground state.", "The crystal's relaxation began in space group P-1 with 12 atoms in the primitive cell, and ended within 0.03 Å of the higher symmetry of space group C2/m.", "The crystal's strongest bonds, judged by their lengths, formed layers before its relaxation, and now form a three-dimensional network."]}, "run_times": {"this_property": ["HSE06 single point with band energies, 5 runs (12 atoms): from 25 s (18 k-points, bands at 9 k-points) to 44 s (60 k-points, bands at 14 k-points) on 16 vCPUs (Intel Xeon), summing to 2.9 min.", "HSE06 single point, 2 runs (12 atoms): 12 s (18 k-points) and 38 s (60 k-points) on 16 vCPUs (Intel Xeon).", "r²SCAN+SOC single point with band energies (12 atoms, 48 k-points, with a search for the band edges over many further k-points): 19 s on 16 vCPUs (Intel Xeon).", "HSE06+SOC single point with band energies, 3 runs (12 atoms, 18 k-points): from 1.8 min (bands at 2 k-points) to 4.7 min (bands at 15 k-points) on 16 vCPUs (Intel Xeon), summing to 8.7 min.", "r²SCAN single point (12 atoms, 48 k-points): 15 s on 4 vCPUs (Intel Xeon).", "r²SCAN single point (12 atoms, 160 k-points): 20 s on 16 vCPUs (Intel Xeon).", "r²SCAN single point with band energies, 3 runs (12 atoms, 96 k-points): from 6 s (bands at 45 k-points) to 32 s (bands at 259 k-points) on 16 vCPUs, summing to 57 s.", "Together these used 3.8 vCPU-hours."]}}